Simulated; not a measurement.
{"material": "Yb₃Ge₅ on GaN(000-1)", "family": "contacts to nitride semiconductors", "design": {"semiconductor": "GaN", "face": "(000-1)", "contact": "Yb3Ge5"}, "name": "Yb₃Ge₅ on GaN(000-1)", "semiconductor": "GaN", "semiconductor_face": "(000-1)", "contact": "Yb3Ge5", "contact_structure": "AlB₂ type with ordered vacancies", "contact_space_group": "P-62m", "spin": "none, so any magnetic order is left out", "terminating_element": null, "segregated_element": null, "method": "Periodic cells of alternating semiconductor and contact, each with two interfaces and its own orientation of the contact, which takes the strain. The learned potential PET-MAD chose each cell's endings and arrangement. Our DFT code then relaxed all but the semiconductor's middle in r²SCAN (PAW, 480 eV). A barrier joins r²SCAN's Fermi level to the bulk's HSE06 band edges through the electrostatic potential in that middle, with spin–orbit coupling in the valence edge. It is the named face's, and the interface energy is the mean of that face's and the opposite one's. The interface energy is against the bulk semiconductor and the strained contact, whose strain energy is r²SCAN's, at the chemical potentials given, which are in the middle of any range that is left free, and against the pure element for any added atoms. What any stress in that crystal adds to their difference is taken out. The comparison with measurements doesn't test that strain energy. The interface energy with no reservoir has each cell at the potentials that favour it least, of those that the two crystals allow. A relaxation has settled once its forces are under 0.12 eV/Å and the next step promises under 0.03 eV, or once they are under 0.35 eV/Å and two steps have gained under 0.03 eV.", "check_against_measurements": {"summary": "This method failed its comparison with measurements on such contacts. Against published electron barriers of 13 contacts on GaN and AlN, it was 1.16 eV off (root mean square), though studies of n-type and p-type layers differ by more than that among themselves. Within one study, the difference between two contacts was 1.00 eV off, which is worse than the 0.42 eV of predicting none. AlGaN₂, BN, most compounds and interface energies are unchecked. That comparison came before the search was made to favour stoichiometric faces, and a rerun of most of its cases was still worse than predicting none. The calculated gaps of GaN and AlN are 3.15 and 5.61 eV, against a measured 3.43 (Liu et al., MRS Proceedings) and 6.02 (Physical Review B 82, 075208, 2010). So these values are this method's, and aren't known to be a real contact's.", "properties": {}}, "notes": ["with one cell, the barrier is that of the arrangement found, and another search could give a different one", "on this polar face the barrier is rough, as the potential's slope in the semiconductor's middle is followed in a straight line to the face", "every interface is clean and at 0 K; the search lets the outer 3 to 4 Å of each crystal mix, which for a reactive metal can take up most or all of the contact, as that may be only 11 Å thick", "the search is short and can miss the lowest arrangement, and the barriers have no image lowering or band bending", "the k-mesh is shifted to leave out the zone's centre, so states at a band's very edge aren't sampled; a negative barrier means that the Fermi level lies in the band, and its size is rough", "VASP supplied the band edges' small steps from the k-mesh to the true extrema, and the spin–orbit shift", "in choosing the cells, any more or less N than a stoichiometric face has was priced at whichever end of the semiconductor's range of chemical potentials favours it least", "the search could add or remove outer atoms, so the element that meets the contact needn't be the one that usually ends this face"], "electron_barrier_eV": 1.06, "hole_barrier_eV": 2.09, "hse06_band_gap_eV": 3.15, "interface_energy_J_per_m2": 1.47, "interface_energy_with_no_reservoir_J_per_m2": 1.98, "values_are": "means over the cells", "cells_without_a_result": 0, "barrier_standard_error_eV": 0.27, "barrier_standard_error_is": "from the 0.27 eV by which such a contact's cells usually scatter", "chemical_potentials_against_the_elements_eV": {"Ga": -0.65, "N": -0.65, "Yb": -0.88, "Ge": -0.53}, "cells": [{"contact_face": "(10-10)", "contact_strains_percent": [6.3, 0.8], "area_angstrom2": 61.6, "formula": "Ga63Ge21N63Yb17", "electron_barrier_eV": 1.06, "hole_barrier_eV": 2.09, "interface_energy_J_per_m2": 1.47, "rough_electron_barrier_at_the_opposite_face_eV": 0.54, "depth_of_the_deepest_atom_whose_bonding_differs_from_the_bulks_angstrom": 5.5, "k_mesh": [4, 4, 1], "largest_force_eV_per_angstrom": 0.133, "relaxation_settled": true, "thickest_mixed_layer_angstrom": 0.0, "contact_atoms": 38, "contact_atoms_over_3.6_angstrom_from_the_semiconductors": 28, "structure_from_the_learned_potential": {"lattice_angstrom": [[6.377, 5.523, 0.0], [-7.971, 2.761, 0.0], [1.609, -0.926, 39.304]], "species": ["Yb", "Yb", "Ge", "Ge", "Ge", "Ge", "Yb", "Ge", "Yb", "Ge", "Yb", "Ga", "Ga", "N", "N", "N", "N", "Ga", "N", "Ga", "Ga", "Ga", "N", "N", "Ga", "N", "Ga", "Ga", "N", "Ga", "N", "N", "Ga", "Ga", "N", "N", "Ga", "N", "Ga", "Ga", "Ga", "Ga", "Ga", "Ga", "Ga", "Ga", "N", "N", "N", "N", "N", "N", "N", "Ga", "Ga", "Ga", "Ga", "Ga", "Ga", "Ga", "N", "N", "N", "N", "N", "N", "N", "Ga", "Ga", "Ga", "Ga", "Ga", "Ga", "Ga", "N", "N", "N", "N", "N", "N", "N", "Ga", "Ga", "Ga", "Ga", "Ga", "Ga", "Ga", "N", "N", "N", "N", "N", "N", "N", "Ga", "Ga", "Ga", "Ga", "Ga", "Ga", "Ga", "N", "N", "N", "N", "N", "N", "N", "Ga", "Ga", "Ga", "Ga", "Ga", "Ga", "Ga", "N", "N", "N", "N", "N", "N", "N", "Ga", "Ga", "Ga", "Ga", "Ga", "Ga", "Ga", "N", "N", "N", "N", "N", "N", "N", "Yb", "Yb", "Yb", "Yb", "Ge", "Ge", "Ge", "Ge", "Yb", "Ge", "Yb", "Yb", "Yb", "Ge", "Ge", "Ge", "Ge", "Yb", "Yb", "Ge", "Ge", "Ge", "Ge", "Ge", "Ge", "Yb", "Yb"], "cartesian_positions_angstrom": [[-2.772, 3.58, -15.848], [1.574, 2.139, -16.084], [4.14, 3.787, -15.771], [0.934, 7.378, -15.827], [0.019, 4.652, -15.332], [-1.358, 0.692, -15.493], [2.477, 5.745, -13.842], [-5.351, 3.176, -13.572], [-1.469, 6.801, -13.783], [3.575, 2.807, -13.266], [-0.116, 2.374, -13.052], [2.178, 2.728, -11.037], [-4.373, 2.713, -11.194], [-1.148, 6.338, -11.373], [0.405, 3.466, -10.696], [-1.163, 0.884, -11.277], [2.086, 6.382, -10.556], [-2.832, 5.412, -11.139], [-2.854, 3.64, -10.34], [0.328, 5.421, -10.594], [6.778, 5.371, -10.633], [3.69, 5.408, -10.82], [-5.886, 3.658, -10.434], [3.685, 3.64, -10.146], [-1.279, 2.533, -10.267], [0.332, 5.407, -8.638], [-2.932, 3.65, -8.288], [-6.039, 3.582, -8.458], [6.668, 5.278, -8.724], [3.544, 3.607, -8.187], [3.456, 5.454, -7.561], [-1.271, 2.558, -8.208], [1.986, 6.393, -8.413], [-1.092, 6.368, -7.718], [-2.877, 5.428, -7.515], [-4.523, 2.665, -7.647], [0.395, 3.538, -8.404], [1.88, 2.631, -7.64], [-1.054, 0.655, -7.669], [-4.754, 2.724, -5.622], [-3.147, 5.516, -5.536], [-1.558, 2.776, -5.269], [-0.064, 5.66, -5.555], [-0.01, 0.001, -5.536], [1.652, 2.718, -5.617], [3.187, 5.499, -5.556], [-6.334, 3.662, -4.929], [3.204, 3.661, -4.935], [-3.182, 3.67, -4.93], [-1.658, 6.47, -4.777], [-1.643, 0.946, -4.838], [0.051, 3.716, -5.003], [1.606, 6.433, -4.926], [-6.377, 3.682, -2.917], [3.188, 3.682, -2.917], [-3.188, 3.682, -2.917], [-1.594, 6.443, -2.917], [-1.594, 0.92, -2.917], [0.0, 3.682, -2.917], [1.594, 6.443, -2.917], [-4.783, 2.761, -2.277], [-3.188, 5.522, -2.277], [-1.594, 2.761, -2.277], [0.0, 5.522, -2.277], [0.0, 0.0, -2.277], [1.594, 2.761, -2.277], [3.188, 5.522, -2.277], [-4.783, 2.761, -0.32], [-3.188, 5.522, -0.32], [-1.594, 2.761, -0.32], [0.0, 5.522, -0.32], [0.0, 0.0, -0.32], [1.594, 2.761, -0.32], [3.188, 5.522, -0.32], [-6.377, 3.682, 0.32], [3.188, 3.682, 0.32], [-3.188, 3.682, 0.32], [-1.594, 6.443, 0.32], [-1.594, 0.92, 0.32], [0.0, 3.682, 0.32], [1.594, 6.443, 0.32], [-6.377, 3.682, 2.277], [3.188, 3.682, 2.277], [-3.188, 3.682, 2.277], [-1.594, 6.443, 2.277], [-1.594, 0.92, 2.277], [0.0, 3.682, 2.277], [1.594, 6.443, 2.277], [-4.783, 2.761, 2.917], [-3.188, 5.522, 2.917], [-1.594, 2.761, 2.917], [0.0, 5.522, 2.917], [0.0, 0.0, 2.917], [1.594, 2.761, 2.917], [3.188, 5.522, 2.917], [-4.783, 2.767, 4.877], [-3.185, 5.521, 4.876], [-1.597, 2.763, 4.874], [-0.001, 5.527, 4.87], [-0.002, 0.004, 4.868], [1.599, 2.766, 4.873], [3.192, 5.524, 4.869], [-6.386, 3.685, 5.505], [3.195, 3.687, 5.509], [-3.187, 3.681, 5.516], [-1.594, 6.45, 5.506], [-1.595, 0.92, 5.513], [-0.0, 3.684, 5.495], [1.597, 6.441, 5.498], [0.008, 3.681, 7.443], [1.597, 6.447, 7.447], [-1.592, 0.919, 7.47], [-6.402, 3.688, 7.462], [3.211, 3.689, 7.469], [-1.605, 6.453, 7.463], [-3.187, 3.682, 7.485], [-4.809, 2.758, 8.052], [1.606, 2.776, 8.065], [-1.572, 2.753, 8.093], [-0.002, 5.526, 8.066], [-3.176, 5.524, 8.1], [3.187, 5.54, 8.117], [6.358, 5.52, 8.134], [-4.88, 2.796, 9.99], [1.668, 2.81, 10.009], [-0.008, 5.514, 9.991], [-1.544, 2.804, 10.039], [3.158, 5.51, 10.068], [-1.598, 8.25, 10.113], [-3.162, 5.47, 10.087], [-3.211, 3.617, 10.566], [0.048, 3.71, 10.747], [-6.405, 3.723, 10.693], [3.231, 3.688, 10.704], [-1.586, 6.43, 10.816], [1.549, 6.459, 10.777], [-1.59, 0.926, 10.966], [-3.34, 2.043, 12.308], [0.362, 1.993, 12.47], [-0.004, 5.834, 12.806], [4.432, 4.288, 12.713], [-2.459, 4.354, 13.62], [-1.34, 8.026, 14.938], [2.54, 6.263, 14.974], [1.725, 3.887, 14.915], [-4.879, 3.905, 15.421], [-2.153, 5.719, 15.519], [-1.105, 2.622, 15.634], [0.306, 6.0, 17.281], [4.091, 4.693, 17.286], [-3.428, 2.114, 17.383], [0.595, 0.668, 17.267], [-2.511, 4.661, 17.894], [1.438, 3.074, 17.367], [-5.129, 3.911, 19.379], [-0.9, 2.457, 19.393], [2.508, 6.277, 19.421], [-1.508, 7.542, 19.385], [-2.503, 4.693, 20.819], [1.387, 3.109, 21.494], [-3.298, 2.24, 21.297], [0.57, 0.7, 21.507], [4.137, 4.664, 21.527], [0.218, 6.009, 21.537]]}, "structure_relaxed_in_r2scan": {"lattice_angstrom": [[6.377, 5.523, 0.0], [-7.971, 2.761, 0.0], [1.644, -1.074, 38.471]], "species": ["Yb", "Yb", "Ge", "Ge", "Ge", "Ge", "Yb", "Ge", "Yb", "Ge", "Yb", "Ga", "Ga", "N", "N", "N", "N", "Ga", "N", "Ga", "Ga", "Ga", "N", "N", "Ga", "N", "Ga", "Ga", "N", "Ga", "N", "N", "Ga", "Ga", "N", "N", "Ga", "N", "Ga", "Ga", "Ga", "Ga", "Ga", "Ga", "Ga", "Ga", "N", "N", "N", "N", "N", "N", "N", "Ga", "Ga", "Ga", "Ga", "Ga", "Ga", "Ga", "N", "N", "N", "N", "N", "N", "N", "Ga", "Ga", "Ga", "Ga", "Ga", "Ga", "Ga", "N", "N", "N", "N", "N", "N", "N", "Ga", "Ga", "Ga", "Ga", "Ga", "Ga", "Ga", "N", "N", "N", "N", "N", "N", "N", "Ga", "Ga", "Ga", "Ga", "Ga", "Ga", "Ga", "N", "N", "N", "N", "N", "N", "N", "Ga", "Ga", "Ga", "Ga", "Ga", "Ga", "Ga", "N", "N", "N", "N", "N", "N", "N", "Ga", "Ga", "Ga", "Ga", "Ga", "Ga", "Ga", "N", "N", "N", "N", "N", "N", "N", "Yb", "Yb", "Yb", "Yb", "Ge", "Ge", "Ge", "Ge", "Yb", "Ge", "Yb", "Yb", "Yb", "Ge", "Ge", "Ge", "Ge", "Yb", "Yb", "Ge", "Ge", "Ge", "Ge", "Ge", "Ge", "Yb", "Yb"], "cartesian_positions_angstrom": [[-2.838, 3.541, -15.648], [1.508, 2.151, -15.857], [4.097, 3.826, -15.53], [0.826, 7.217, -15.626], [-0.108, 4.493, -14.977], [-1.406, 0.752, -15.228], [2.371, 5.764, -13.778], [-5.367, 3.201, -13.599], [-1.463, 6.803, -13.646], [3.552, 3.092, -13.11], [0.02, 2.182, -12.894], [2.208, 2.681, -10.937], [-4.376, 2.678, -11.245], [-1.132, 6.309, -11.405], [0.414, 3.406, -10.792], [-1.098, 0.848, -11.271], [2.132, 6.343, -10.639], [-2.819, 5.391, -11.11], [-2.85, 3.604, -10.36], [0.374, 5.367, -10.689], [6.79, 5.315, -10.59], [3.694, 5.283, -11.155], [-5.875, 3.602, -10.404], [3.71, 3.628, -10.122], [-1.284, 2.485, -10.289], [0.37, 5.354, -8.763], [-2.929, 3.611, -8.313], [-6.026, 3.53, -8.434], [6.698, 5.194, -8.678], [3.575, 3.6, -8.195], [3.456, 5.435, -7.551], [-1.249, 2.526, -8.26], [2.025, 6.342, -8.502], [-1.022, 6.243, -7.743], [-2.864, 5.382, -7.516], [-4.496, 2.61, -7.655], [0.411, 3.508, -8.427], [1.896, 2.608, -7.642], [-1.025, 0.626, -7.652], [-4.744, 2.7, -5.626], [-3.125, 5.52, -5.548], [-1.558, 2.771, -5.254], [-0.06, 5.655, -5.591], [-0.037, 0.048, -5.528], [1.658, 2.711, -5.621], [3.182, 5.497, -5.566], [-6.323, 3.66, -4.914], [3.211, 3.657, -4.928], [-3.183, 3.675, -4.915], [-1.654, 6.498, -4.779], [-1.674, 0.955, -4.8], [0.053, 3.7, -4.959], [1.612, 6.428, -4.893], [-6.377, 3.682, -2.917], [3.188, 3.682, -2.917], [-3.188, 3.682, -2.917], [-1.594, 6.443, -2.917], [-1.594, 0.92, -2.917], [0.0, 3.682, -2.917], [1.594, 6.443, -2.917], [-4.783, 2.761, -2.277], [-3.188, 5.522, -2.277], [-1.594, 2.761, -2.277], [0.0, 5.522, -2.277], [0.0, 0.0, -2.277], [1.594, 2.761, -2.277], [3.188, 5.522, -2.277], [-4.783, 2.761, -0.32], [-3.188, 5.522, -0.32], [-1.594, 2.761, -0.32], [0.0, 5.522, -0.32], [0.0, 0.0, -0.32], [1.594, 2.761, -0.32], [3.188, 5.522, -0.32], [-6.377, 3.682, 0.32], [3.188, 3.682, 0.32], [-3.188, 3.682, 0.32], [-1.594, 6.443, 0.32], [-1.594, 0.92, 0.32], [0.0, 3.682, 0.32], [1.594, 6.443, 0.32], [-6.377, 3.682, 2.277], [3.188, 3.682, 2.277], [-3.188, 3.682, 2.277], [-1.594, 6.443, 2.277], [-1.594, 0.92, 2.277], [0.0, 3.682, 2.277], [1.594, 6.443, 2.277], [-4.783, 2.761, 2.917], [-3.188, 5.522, 2.917], [-1.594, 2.761, 2.917], [0.0, 5.522, 2.917], [0.0, 0.0, 2.917], [1.594, 2.761, 2.917], [3.188, 5.522, 2.917], [-4.785, 2.768, 4.879], [-3.186, 5.523, 4.877], [-1.597, 2.764, 4.876], [-0.0, 5.528, 4.871], [-0.003, 0.005, 4.87], [1.598, 2.767, 4.874], [3.19, 5.525, 4.871], [-6.386, 3.688, 5.51], [3.194, 3.689, 5.512], [-3.188, 3.683, 5.52], [-1.593, 6.45, 5.509], [-1.595, 0.923, 5.514], [0.001, 3.688, 5.5], [1.596, 6.444, 5.505], [0.014, 3.687, 7.449], [1.593, 6.454, 7.456], [-1.592, 0.922, 7.471], [-6.403, 3.696, 7.469], [3.212, 3.693, 7.472], [-1.604, 6.454, 7.466], [-3.192, 3.683, 7.489], [-4.814, 2.765, 8.072], [1.611, 2.785, 8.083], [-1.57, 2.759, 8.091], [-0.003, 5.53, 8.082], [-3.174, 5.525, 8.11], [3.187, 5.545, 8.122], [6.359, 5.523, 8.139], [-4.902, 2.812, 10.018], [1.682, 2.836, 10.036], [-0.01, 5.524, 10.011], [-1.545, 2.818, 10.033], [3.162, 5.511, 10.075], [-1.601, 8.246, 10.119], [-3.153, 5.464, 10.094], [-3.217, 3.607, 10.588], [0.053, 3.712, 10.762], [-6.432, 3.756, 10.716], [3.261, 3.703, 10.733], [-1.584, 6.43, 10.836], [1.547, 6.468, 10.79], [-1.594, 0.946, 10.932], [-3.312, 1.99, 12.206], [0.274, 1.97, 12.363], [-0.026, 5.751, 12.798], [4.47, 4.221, 12.659], [-2.458, 4.245, 13.488], [-1.263, 8.082, 14.665], [2.524, 6.299, 14.749], [1.734, 3.891, 14.815], [-4.858, 3.996, 15.274], [-2.183, 5.773, 15.282], [-1.024, 2.744, 15.51], [0.295, 6.051, 16.886], [4.127, 4.72, 16.882], [-3.42, 2.03, 17.003], [0.614, 0.683, 17.002], [-2.446, 4.842, 17.717], [1.475, 3.15, 17.301], [-5.068, 3.763, 18.973], [-1.003, 2.365, 19.005], [2.435, 6.037, 18.951], [-1.572, 7.344, 18.918], [-2.535, 4.533, 20.52], [1.39, 3.053, 20.94], [-3.357, 2.066, 20.822], [0.568, 0.603, 20.939], [4.156, 4.546, 20.976], [0.16, 5.906, 20.999]]}}], "notes_on_the_results": {"notes": ["the search could add or remove atoms at the chemical potentials given, as if from a reservoir, and the interface energy includes what that gained; had the two crystals been their only source, with pure elements left over, the same cells would give 1.98 J/m², or less if those elements reacted in turn", "the learned potential has this contact's own cell up to 6% from r²SCAN's, so its choice of cells is less sure"]}, "run_times": ["structure search with the learned potential PET-MAD (164 atoms): 581 s on 16 vCPUs (Intel Xeon).", "r²SCAN relaxation in our DFT code (164 atoms): 2,278 s on 16 vCPUs (AMD EPYC).", "r²SCAN single point in our DFT code (164 atoms): 1,419 s on 16 vCPUs (AMD EPYC).", "r²SCAN relaxation of the bulk contact, strained and unstrained, in our DFT code (8 atoms): 157 s on 4 vCPUs (AMD EPYC)."]}